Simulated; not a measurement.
{"formula": "C3H9HgI3S", "space_group": "P2_1/c", "property": "relaxed structure and formation energy", "method": {"name": "r²SCAN+rVV10", "program": "dft", "known_error": "On molecular and organic crystals with hydrogen in our tests, none with a Hubbard U, it put 14 formation energies 0.1 eV per atom below their measured enthalpies, and made volumes 5% too small, on average. Its competing phases and elements may have used any of our builds. Put on one zero, their energies agreed within 0.13 meV per atom in nine of ten, but about one magnetic run in fifty ended in another state."}, "notes": ["The values with spin–orbit coupling rest on a further run, with no atom moved. All the others leave it out.", "The hull is built from a list of measured and predicted phases of these elements, in the same method. Most of those were relaxed by a learned potential and then loosely by DFT, which in a few left the potential's cell as it was.", "The formation energy leaves out zero-point energy, which matters with so much hydrogen.", "The cohesive energy is relative to free atoms, and not to free molecules.", "The groups are judged by their atoms' distances, and leave out bonds to metals.", "A label such as C1 counts that element's sites, in the structure's order.", "Our list of phases has no other structure of this formula, so none was compared.", "In a crystal of molecules, the gap in r²SCAN+rVV10 was typically 35 to 45% narrower than by G₀W₀ in our tests.", "With spin–orbit coupling a gap in r²SCAN+rVV10 is usually too narrow, so it needn't be nearer the real one than the gap without."], "caution": "Some of these results are doubtful; see the notes after them.", "structure": {"cell": {"a": 8.482, "b": 14.872, "c": 11.634, "beta": 128.26}, "sites": [["Hg", "4e", 0.1759, 0.0294, 0.429], ["C", "4e", 0.0954, 0.1855, 0.8835], ["C", "4e", 0.4154, 0.2231, 0.8838], ["C", "4e", 0.463, 0.1113, 0.0939], ["H", "4e", 0.0074, 0.7121, 0.7273], ["H", "4e", 0.0213, 0.1348, 0.9026], ["H", "4e", 0.158, 0.2393, 0.9645], ["H", "4e", 0.3165, 0.2434, 0.7692], ["H", "4e", 0.3904, 0.0633, 0.1185], ["H", "4e", 0.3982, 0.5833, 0.3778], ["H", "4e", 0.439, 0.2224, 0.4557], ["H", "4e", 0.4426, 0.6986, 0.5863], ["H", "4e", 0.5068, 0.6749, 0.3492], ["S", "4e", 0.2962, 0.1304, 0.9002], ["I", "4e", 0.0261, 0.5861, 0.3531], ["I", "4e", 0.104, 0.6348, 1.0078], ["I", "4e", 0.4604, 0.5945, 0.8289]], "relaxed_in": "r²SCAN+rVV10", "before_relaxation": {"source": "a calculated one from the Materials Project", "space_group": "P2_1/c", "cell": {"a": 9.051, "b": 16.591, "c": 12.541, "beta": 128.22}, "sites": [["Hg", "4e", 0.186, 0.0216, 0.4321], ["C", "4e", 0.1067, 0.1856, 0.8943], ["C", "4e", 0.4144, 0.2178, 0.896], ["C", "4e", 0.4573, 0.1167, 0.0928], ["H", "4e", 0.0006, 0.697, 0.7149], ["H", "4e", 0.053, 0.1419, 0.9283], ["H", "4e", 0.1523, 0.2415, 0.9535], ["H", "4e", 0.325, 0.2318, 0.7871], ["H", "4e", 0.3815, 0.0777, 0.1151], ["H", "4e", 0.4217, 0.5842, 0.3864], ["H", "4e", 0.4338, 0.2294, 0.4563], ["H", "4e", 0.4504, 0.694, 0.5712], ["H", "4e", 0.4966, 0.6725, 0.3482], ["S", "4e", 0.2992, 0.137, 0.9138], ["I", "4e", 0.0104, 0.5819, 0.3276], ["I", "4e", 0.1023, 0.6245, 0.9941], ["I", "4e", 0.4851, 0.591, 0.8449]]}}, "values": {"formation_energy_eV_per_atom": -0.23, "energy_above_hull_meV_per_atom": 0, "cohesive_energy_eV_per_atom": 3.31, "band_gap_eV": 2.52, "gap_is_direct": false, "least_direct_gap_eV": 2.53, "density_g_per_cm3": 3.8, "volume_Å3_per_atom": 16.95, "magnetic_order": "none", "formation_energy_with_spin_orbit_eV_per_atom": -0.228, "band_gap_with_spin_orbit_eV": 2.29, "least_direct_gap_with_spin_orbit_eV": 2.29, "covalent_groups_of_non_metals_per_formula_unit": {"C3H9S": 1}, "dimensions_of_bonding": 0, "is_polar": false, "nearest_neighbours_Å": {"C–H": 1.09, "C–S": 1.79, "Hg–I": 2.73}, "neighbours": {"Hg": "4 I (3 at 2.73 to 2.81 and 1 at 3.29 Å) [HgI₄, with angles of 91 to 126°; 1 more I at 3.75 Å]", "C1, C2 and C3": "3 H at 1.09 Å and 1 S at 1.79 Å", "H1, H2, H3, H4, H5, H6, H7, H8 and H9": "1 C at 1.09 Å", "S": "3 C at 1.79 Å", "I1 and I3": "1 Hg at 2.73 to 2.76 Å", "I2": "2 Hg at 2.81 and 3.29 Å (89° apart)"}, "lowest_mixture_of_other_formulas": [{"formula": "CH4", "space_group": "I-43m", "share_of_atoms": 0.662, "formation_energy_eV_per_atom": -0.258, "structure_is_from": "the Materials Project"}, {"formula": "HgI2", "space_group": "Cmc2_1", "share_of_atoms": 0.176, "formation_energy_eV_per_atom": -0.332, "structure_is_from": "the Materials Project"}, {"formula": "I2", "share_of_atoms": 0.059}, {"formula": "S", "share_of_atoms": 0.059}, {"formula": "C", "share_of_atoms": 0.044}], "energy_above_that_mixture_meV_per_atom": -1}, "notes_on_the_results": {"notes": ["DFT reaches this structure both by itself and after a learned potential has taken the relaxation's first steps. No distortion of lower symmetry was looked for, except any that an order of spins or orbitals brings, so the crystal may be unstable against one.", "Through its 4 I, Hg shares an edge with 1 Hg. That count leaves out C and S.", "The strongest bonds, judged by their lengths, form separate C₃H₉S and HgI₃ groups, and the shortest contact between those is H–I at 2.83 Å. Between atoms other than H it is Hg–I at 3.29 Å.", "The formation energy is relative to solid Hg, graphite, H₂ molecules, orthorhombic S₈ and solid I₂.", "The relaxed crystal is itself among the listed phases, one from the Materials Project, and the Materials Project or the COD lists a sample in its space group.", "No moments survive from a start with parallel spins.", "The band gap is indirect, from a point near k = (0.27, 0, −0.14) to Γ. At their nearest, the two edges' k-points lie 0.21 Å⁻¹ apart. The least direct gap lies at Γ. Here k is in the reciprocal axes of the conventional cell.", "Its band edges weren't searched for again with spin–orbit coupling, so its gap with that may be too wide."]}, "run_times": {"relaxation_and_ground_state": ["The learned potential PET-MAD, first guess at the structure, which DFT may not use (68 atoms): 35 s on 4 vCPUs (AMD EPYC).", "r²SCAN+rVV10 single point, 3 runs (68 atoms): from 14 s (6 k-points) to 39 s (8 k-points, spin-polarised) on 16 vCPUs (Intel Xeon), summing to 82 s.", "r²SCAN+rVV10 relaxation, 5 runs (68 atoms): from 11 s (6 k-points, 2 steps) to 73 s (8 k-points, 11 steps) on 16 vCPUs (Intel Xeon), summing to 3.1 min.", "r²SCAN+rVV10 single point with band energies, 2 runs (68 atoms, 8 k-points): 12 s (bands at 15 k-points) and 49 s (bands at 37 k-points) on 16 vCPUs.", "r²SCAN+rVV10+SOC single point with band energies (68 atoms, 6 k-points, bands at 12 k-points): 33 s on 16 vCPUs (AMD EPYC).", "Together these used 1.7 vCPU-hours."]}}